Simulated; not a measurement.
{"subject": "Segregation of O as an interstitial to the Σ5 (210)[001] symmetric tilt boundary of Al3Sc (L12)", "series": ["Guests as interstitials at the Σ5 (210)[001] symmetric tilt boundary of Al3Sc (L12), in which the guest changes", "O as an interstitial at the grain boundaries of Al3Sc (L12), in which the boundary changes"], "method": "Plane-wave PAW r²SCAN, at a cutoff of 540 eV, with no spin–orbit coupling, zero-point energy or entropy. The periodic cell has 168 sites and one guest for every 1.12 nm² of the boundary, 9.1 Å from its images. Its size is fixed, and its second boundary, whose atoms are held, is 13.2 Å away. The learned potential PET-MAD proposed forms at the boundary from 65 starts. r²SCAN relaxed 7 of those forms, mostly the likeliest to be lowest. The perfect crystal, in a cell of 108 sites, was searched likewise. The potential also started the guest on the host's sites, with that atom pushed into a hole or onto the face, and in further holes. Forms that DFT found lower from those are included. Throughout, the perfect crystal included, the guest is an added atom. It may prefer another sort of site, which isn't compared here. A guest beside a vacancy wasn't tried, and a large one may lie lower there. Relaxations ran to 0.015 eV/Å, looser than the program's default, on 3 k-points with a Gaussian smearing of 0.25 eV. Each energy is a single point on 18 k-points, at a smearing of 0.15 eV, with a search for lower electronic states, extrapolated to no smearing. In those the program solves a few k-points and interpolates to the rest, which isn't its default, and the search's trials take a coarser mesh. The other cells' meshes are about as dense. The other methods are such single points on r²SCAN's lowest structures, scaled to their own volume of Al3Sc: PBEsol (510 eV, lengths × 0.9961) and RPBE (510 eV, lengths × 1.0128). Neighbours are an element's atoms up to 1.25 times as far as its nearest. A Bader charge is left out where the program warned that the basins are ill-defined. A segregation energy is a form's energy less that of the guest's lowest form in the perfect crystal, so a negative one means that the boundary binds it. Whether the guest would dissolve or precipitate isn't tested.", "known_errors": "In our tests on 6 cases in conducting compounds, twice the area moved the lowest segregation energy by 0.03 eV on average (3% of the mean size, and at most 0.05 eV), and the change in the work of separation by 0.02 eV on average (2% of the mean size, and at most 0.03 eV). Harder searches on other potentials found a form over 0.05 eV lower, in the bulk or at the boundary, in 1 of 20 random cases, and on the faces in 1 of 20. The wider cells were of NiAl, RuAl and TiN, the searches were in those, ZrN and TaN, and neither had a silicide or an antisite. An added guest in a conducting compound has many forms. ", "lab_check": "Too few measurements could be compared to pass or fail our segregation energies in conducting compounds. Against the only one, a loosely measured free energy in NiAl, r²SCAN bound the guest too strongly, by 438% of the measured size.", "clean_boundary": {"method": "r²SCAN", "crystal": "L12", "sigma": 5, "disorientation_deg": 36.87, "energy_J_m2": 0.9, "excess_volume_A": 0.41, "work_of_separation_J_m2": 2.28, "roomiest_hole_radius_A": 2.34, "roomiest_hole_radius_in_the_bulk_A": 2.04, "repeat_in_coincidence_cells": 1, "found_by": "A search of 1,721 trials on interatomic potentials, ranked by the learned PET-MAD, varied the grains' slide, the boundary's number of atoms and its repeat, at the crystal's composition. r²SCAN relaxed the lowest candidates, and this is the lowest of those that ended soundly, or the simplest that ties with it. Another form lies within 3% of its energy."}, "in_the_perfect_crystal": [{"form": "interstitial", "r²SCAN": {"nearest_site_of_the_clean_cell_A": 1.7, "guest_to_neighbours_A": {"Al": [1.82, 1.82, 1.82], "Sc": [2.12]}, "guest_Voronoi_volume_A3": 10.5, "largest_move_of_the_host_A": 0.13, "guest_Bader_charge_e": -1.87}}, {"form": "interstitial", "r²SCAN": {"nearest_site_of_the_clean_cell_A": 1.53, "guest_to_neighbours_A": {"Al": [1.76, 1.76], "Sc": [2.21, 2.21]}, "guest_Voronoi_volume_A3": 10.5, "largest_move_of_the_host_A": 0.24, "guest_Bader_charge_e": -1.8, "above_the_lowest_eV": 0.36}}], "at_the_boundary": [{"form": "interstitial, 1.3 Å from the plane", "such_places_per_nm2": 10.71, "r²SCAN": {"nearest_site_of_the_clean_cell_A": 1.61, "guest_to_neighbours_A": {"Al": [1.83, 1.84, 1.9], "Sc": [2.2]}, "guest_Voronoi_volume_A3": 11.9, "largest_move_of_the_host_A": 0.29, "segregation_energy_eV": -0.72}}, {"form": "interstitial, 0.5 Å from the plane", "such_places_per_nm2": 5.36, "r²SCAN": {"nearest_site_of_the_clean_cell_A": 1.51, "guest_to_neighbours_A": {"Al": [1.84, 1.85, 1.98], "Sc": [2.39, 2.39]}, "guest_Voronoi_volume_A3": 11.3, "largest_move_of_the_host_A": 0.34, "segregation_energy_eV": -0.7}}, {"form": "interstitial, 1.2 Å from the plane", "such_places_per_nm2": 5.36, "r²SCAN": {"nearest_site_of_the_clean_cell_A": 1.8, "guest_to_neighbours_A": {"Al": [1.95, 1.97, 1.97], "Sc": [2.21, 2.21]}, "guest_Voronoi_volume_A3": 11.4, "largest_move_of_the_host_A": 0.2, "segregation_energy_eV": -0.5}}, {"form": "interstitial, 0.6 Å from the plane", "such_places_per_nm2": 5.36, "r²SCAN": {"nearest_site_of_the_clean_cell_A": 1.62, "guest_to_neighbours_A": {"Al": [1.84, 1.91, 1.92], "Sc": [2.2]}, "guest_Voronoi_volume_A3": 12.0, "largest_move_of_the_host_A": 0.29, "segregation_energy_eV": -0.48}}, {"form": "interstitial, 2.2 Å from the plane", "such_places_per_nm2": 5.36, "r²SCAN": {"nearest_site_of_the_clean_cell_A": 1.8, "guest_to_neighbours_A": {"Al": [1.92, 1.99, 2.0], "Sc": [2.18, 2.19]}, "guest_Voronoi_volume_A3": 11.4, "largest_move_of_the_host_A": 0.17, "segregation_energy_eV": -0.45}}, {"form": "interstitial, 0.7 Å from the plane", "such_places_per_nm2": 10.71, "r²SCAN": {"nearest_site_of_the_clean_cell_A": 1.6, "guest_to_neighbours_A": {"Al": [1.8, 1.84], "Sc": [2.11, 2.29]}, "guest_Voronoi_volume_A3": 12.1, "largest_move_of_the_host_A": 0.22, "segregation_energy_eV": -0.36}}], "lowest_form": {"segregation_energy_eV": {"r²SCAN": -0.72, "PBEsol": -0.69, "RPBE": -0.65}, "agreement": "The methods agree on the sign. In r²SCAN, PBEsol and RPBE the boundary binds the guest. They span 0.07 eV, or 10% of the largest."}, "cohesion": {"method": "The cell is parted at the weakest cut that was found for the clean boundary (others may be as weak) by 13 Å of vacuum, with a dipole correction, and relaxed. The change in the work of separation is the guest's energy on the faces less that in its lowest form at the boundary (Rice and Wang's measure), so a positive one strengthens it and a negative one embrittles it. This is ideal brittle parting, with no plasticity, and it matters only as far as the guest gathers there. r²SCAN relaxed 5 of the potential's forms on the faces.", "lab_check": "Too few measurements could be compared to pass or fail our changes to cohesion in conducting compounds. r²SCAN had the right sign for 0 of 2 guests that mechanical tests find to strengthen NiAl's boundaries, or for 2 of 2 with the guest left where the cut finds it. No other compound was checked.", "with_the_guest_in_its_lowest_form_on_or_just_under_either_face": {"form": "added, 0.3 Å beneath the outermost plane of a face that ends in Al", "r²SCAN": {"guest_to_neighbours_A": {"Al": [1.83], "Sc": [2.05, 2.06]}, "largest_move_of_the_host_A": 2.76, "guest_Bader_charge_e": -1.56, "change_in_work_function_eV": -0.07, "segregation_energy_eV": -1.64}, "change_in_work_of_separation_eV_per_guest": {"r²SCAN": -0.92, "PBEsol": -0.89, "RPBE": -1.02}, "at_this_coverage": {"r²SCAN": {"J_m2": -0.13, "percent_of_the_clean_work": -5.8}}, "agreement": "The methods agree on the sign. In r²SCAN, PBEsol and RPBE it lowers the work of separation of the boundary. They span 0.13 eV, or 13% of the largest."}, "with_the_guest_left_where_that_cut_finds_it": {"form": "added, 1.0 Å beneath the outermost plane of a face that ends in Al", "r²SCAN": {"guest_to_neighbours_A": {"Al": [1.83, 1.89, 1.97], "Sc": [2.05]}, "guest_Voronoi_volume_A3": 12.6, "largest_move_of_the_host_A": 0.48, "guest_Bader_charge_e": -1.84, "change_in_work_function_eV": -0.02, "segregation_energy_eV": -0.45}, "change_in_work_of_separation_eV_per_guest": {"r²SCAN": 0.27, "PBEsol": 0.23, "RPBE": 0.24}, "at_this_coverage": {"r²SCAN": {"J_m2": 0.04, "percent_of_the_clean_work": 1.7}}, "agreement": "The methods agree on the sign. In r²SCAN, PBEsol and RPBE it raises the work of this parting, which isn't the easiest. They span 0.04 eV, or 15% of the largest."}}, "structure": {"about": "The lowest form at the boundary, relaxed in r²SCAN, in Å, from the guest outwards. The boundary is normal to z.", "cell": [[12.26, 0.0, 0.0], [0.0, 9.138, 0.0], [0.0, 0.0, 26.415]], "atoms": "O 0.00 0.00 0.00; Al -1.13 -1.30 0.63; Al 1.29 -0.48 -1.23; Al 0.99 0.59 1.51; Sc -1.02 1.86 -0.58; Al 1.03 -3.01 -0.10; Al 1.07 1.63 -2.65; Al 3.11 -1.23 0.59; Al -3.17 -0.53 -1.13; Al -3.05 0.56 1.52; Al 1.00 -2.16 2.54; Al 1.04 3.27 0.90; Al -1.01 2.35 2.47; Sc 3.14 1.76 -0.51; Sc -1.04 -0.37 3.47; Sc -1.04 -3.01 -2.25; Al 1.01 -1.38 -3.61; Al -3.08 -3.00 -0.09; Al -3.06 1.55 -2.63; Sc -1.02 -3.99 1.63; Sc -1.00 0.56 -4.32; Al 1.05 4.05 -1.59; Al -3.07 -2.18 2.55; Al -3.07 3.26 0.92; Sc 3.05 -0.35 3.39; Al 3.06 2.37 2.48; Al 1.02 1.47 4.32; Al -1.02 3.31 -3.30; Sc 3.07 -2.91 -2.23; Al -3.05 -1.35 -3.59; Al 5.13 -0.51 -1.14; Sc 3.07 -3.98 1.64; Al -5.13 -1.24 0.60; Al -3.09 4.03 -1.57; Sc 3.07 0.53 -4.32; Al 5.12 0.58 1.52; Sc -5.11 1.73 -0.49; Al -1.02 -3.10 4.38; Al -3.07 1.48 4.32; Al 1.02 -1.27 5.27; Al 1.02 4.24 3.47; Al 3.10 3.32 -3.30; Al -1.02 -2.22 -5.18; Al 1.04 2.37 -5.25; Al 5.12 -2.99 -0.09; Al 1.03 -4.03 -4.23; Al 5.13 1.57 -2.64; Al 5.11 -2.16 2.54; Al 5.12 3.27 0.92; Al 3.05 -3.08 4.37; Al -5.10 2.37 2.49; Sc -5.11 -0.36 3.41; Al -3.08 -1.27 5.28; Al 1.03 -0.36 -6.16; Al -3.07 4.24 3.48; Al -1.03 0.56 6.18; Sc -5.11 -2.92 -2.23; Sc -1.02 3.30 5.26; Al 5.12 -1.36 -3.61; Al 3.07 -2.23 -5.19; Al -3.06 2.37 -5.25; Al -3.07 -4.03 -4.22; Sc -5.12 -3.99 1.65; Al 5.12 4.04 -1.56; Sc -5.10 0.54 -4.33; Al 5.10 1.48 4.31; Al -3.06 -0.36 -6.16; Al 3.06 0.56 6.16; Al -5.11 3.30 -3.29; Sc 3.06 3.31 5.26; Al -1.01 1.46 -7.06; Al -5.11 -3.09 4.38; Al 5.10 -1.26 5.26; Sc -1.01 4.18 -6.10; Al 1.02 -4.01 6.22; Al 5.11 4.24 3.48; Al 1.02 2.37 7.06; Sc -1.02 -2.17 7.13; Al -5.10 -2.23 -5.18; Al 5.12 2.37 -5.25; Al 1.03 -3.12 -7.00; Al 5.12 -4.03 -4.22; Al 3.07 1.46 -7.06; Al -3.07 -4.01 6.22; Al 5.12 -0.36 -6.16; Sc 3.08 4.19 -6.11; Al -5.11 0.56 6.17; Sc -5.11 3.31 5.27; Sc 3.06 -2.17 7.12; Al -3.07 2.37 7.06; Al 1.02 -0.36 7.99; Sc -1.01 -1.28 -7.95; Al -3.06 -3.12 -7.00; Al -3.07 -0.36 7.99; Sc 3.07 -1.28 -7.95; Al 1.03 3.29 -7.96; Al -5.10 1.46 -7.06; Al 1.03 0.55 -8.91; Al 5.10 -4.00 6.22; Sc -5.10 4.19 -6.11; Al 5.10 2.37 7.06; Sc -5.11 -2.17 7.13; Sc -1.02 1.47 8.90; Al -3.06 3.28 -7.96; Al -1.02 4.23 8.04; Al 5.12 -3.11 -7.00; Al -3.06 0.55 -8.91; Al 5.10 -0.36 7.98; Sc 3.07 1.47 8.90; Sc -5.10 -1.28 -7.95; Al 1.02 -3.10 9.01; Al 3.06 4.23 8.04; Al -1.02 -4.03 -8.85; Al -3.07 -3.10 9.01; Al 5.11 3.29 -7.96; Al 1.03 -2.21 -9.75; Al -1.02 -1.30 9.94; Sc -1.02 2.39 -9.81; Al 3.07 -4.03 -8.85; Al 1.02 3.36 9.61; Al 5.11 0.55 -8.91; Sc -5.11 1.47 8.90; Al -5.11 4.24 8.04; Al -3.06 -2.21 -9.74; Al 3.07 -1.30 9.94; Sc 3.07 2.39 -9.81; Al -3.07 3.36 9.61; Al 1.02 0.45 10.60; Al -1.02 -0.34 -10.73; Al 5.10 -3.10 9.00; Al -5.10 -4.03 -8.85; Al -3.06 0.45 10.60; Al 3.07 -0.34 -10.73; Al 5.11 -2.21 -9.74; Al -5.11 -1.30 9.94; Sc -5.10 2.39 -9.81; Al 5.11 3.36 9.61; Al 1.03 4.20 -10.67; Al 5.11 0.45 10.60; Sc -1.02 -4.22 10.99; Al 1.02 1.46 -11.69; Al 1.02 -2.03 11.65; Al -3.06 4.20 -10.67; Al -5.10 -0.34 -10.73; Sc -1.02 -3.11 -11.58; Sc 3.07 -4.22 10.99; Al -3.06 1.46 -11.69; Al -3.06 -2.03 11.65; Sc 3.07 -3.11 -11.58; Al 1.02 2.54 12.08; Al 1.03 -1.21 -12.30; Al 5.11 4.20 -10.67; Al -3.06 2.54 12.08; Al -3.06 -1.21 -12.30; Sc -1.02 0.35 12.74; Sc -5.11 -4.22 10.99; Al 5.11 1.46 -11.69; Al 5.11 -2.03 11.65; Sc -5.10 -3.11 -11.58; Al -1.02 3.27 -12.62; Sc 3.07 0.35 12.74; Al 5.11 2.54 12.08; Al 5.11 -1.21 -12.30; Al 3.07 3.27 -12.62; Sc -5.11 0.35 12.74; Al 1.02 -4.12 13.13; Al -5.11 3.27 -12.62; Al -3.06 -4.12 13.13; Al 5.11 -4.12 13.13"}, "run_times": ["relaxations with the learned potential PET-MAD, which propose the guest's sites, 4 runs (108 to 168 atoms): 140 to 280 s each on 16 vCPUs (AMD EPYC, Intel Xeon).", "r²SCAN relaxation, 20 runs (108 to 169 atoms): 58 to 566 s each on 8 vCPUs (AMD EPYC, Intel Xeon).", "r²SCAN single point, with a search for lower electronic states, in the DFT code, 3 runs (108 to 109 atoms): 312 to 493 s each on 8 vCPUs (AMD EPYC).", "PBEsol stresses of the perfect crystal, for its lattice, in the DFT code (4 atoms): 5 s on 16 vCPUs (AMD EPYC).", "PBEsol single point, with a search for lower electronic states, in the DFT code, 2 runs (108 to 109 atoms): 144 to 146 s each on 8 vCPUs (AMD EPYC).", "RPBE stresses of the perfect crystal, for its lattice, in the DFT code (4 atoms): 5 s on 16 vCPUs (AMD EPYC).", "RPBE single point, with a search for lower electronic states, in the DFT code, 2 runs (108 to 109 atoms): 130 to 171 s each on 8 vCPUs (AMD EPYC).", "r²SCAN single point, with a search for lower electronic states, in the DFT code, 7 runs (168 to 169 atoms): 31 to 50 s each on one H200.", "r²SCAN single point, with a search for lower electronic states, in the DFT code, 3 runs (169 atoms): 38 to 60 s each on one H100.", "PBEsol single point, with a search for lower electronic states, in the DFT code, 3 runs (168 to 169 atoms): 20 to 31 s each on one H200.", "RPBE single point, with a search for lower electronic states, in the DFT code, 3 runs (169 atoms): 28 to 39 s each on one H100.", "RPBE single point, with a search for lower electronic states, in the DFT code, 2 runs (168 atoms): 25 to 35 s each on one H200.", "PBEsol single point, with a search for lower electronic states, in the DFT code, 2 runs (169 atoms): 30 to 31 s each on one H100."]}